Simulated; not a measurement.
{"formula": "Ag2CuAlF6", "space_group": "C2/m", "property": "effective masses", "method": {"name": "r²SCAN without spin–orbit coupling or phonons, as the bare bands' conductivity masses, averaged over each edge's carriers at 300 K", "program": "The DFT code and BoltzTraP2 26.3.1"}, "notes": ["A carrier's mass is the harmonic mean over directions.", "The distance to the next band is the least at one k-point, among the states within 0.1 eV of the edge.", "Coordinates of k are in the reciprocal axes of the conventional cell.", "The remaining notes are on the crystal's structure and ground state.", "r²SCAN puts Cu's and Ag's filled d levels too high, so such a compound's gap is typically 1 to 2 eV too narrow, and can close."], "caution": "Some of these results are doubtful; see the notes after them.", "structure": {"cell": {"a": 6.694, "b": 8.421, "c": 4.959, "beta": 110.58}, "sites": [["Ag", "4g", 0, 0.1659, 0], ["Cu", "2c", 0, 0, 0.5], ["Al", "2d", 0, 0.5, 0.5], ["F", "4i", 0.2905, 0, 0.6628], ["F", "8j", 0.143, 0.3484, 0.7457]], "relaxed_in": "r²SCAN", "starting_structure": "a calculated one from the Alexandria database"}, "values": {"electron_mass_mₑ": 1.0, "electron_masses_by_direction_mₑ": {"at 2° from the normal to the bc plane": 0.58, "along b": 1.3, "at 2° from c": 2.7}, "electron_density_of_states_mass_mₑ": 1.2, "effective_density_of_conduction_states_at_300_K_per_cm3": 3.4e+19, "conduction_bottom_at": "Γ", "distance_to_the_next_conduction_band_eV": 3.44, "hole_mass_mₑ": 7.0, "hole_masses_by_direction_mₑ": {"at 12° from [10−1]": 4.1, "at 6° from [101]": 9.7, "along b": 12}, "hole_density_of_states_mass_mₑ": 15, "effective_density_of_valence_states_at_300_K_per_cm3": 1.5e+21, "valence_top_at": "near k = (0.2, 0, 0.15)", "distance_to_the_next_valence_band_eV": 0.15}, "ground_state": {"method": "r²SCAN", "program": "dft", "energy_above_hull_meV_per_atom": 95, "magnetic_order": "none"}, "notes_on_the_results": {"notes": ["HSE06 puts the valence top near k = (0.21, 1, −0.3), so the holes' masses may differ from these.", "The gap of these bands, 1.78 eV, is well under HSE06's with spin–orbit coupling, 3.01, so their edges may be other states than the real ones, or have other shapes."], "on_the_method": {"known_error": "We have no test on bands as narrow as its holes', whose masses depend strongly on the functional, and whose real carriers often hop as small polarons."}}, "run_times": {"this_property": ["r²SCAN single point with band energies, 2 runs (10 atoms, 80 k-points): 7 s (bands at 1 k-point) and 14 s (bands at 112 k-points) on 4 vCPUs (AMD EPYC).", "r²SCAN single point with band energies, 4 runs (10 atoms, 80 k-points): from 8 s (bands at 294 k-points) to 13 s (bands at 320 k-points) on 16 vCPUs (AMD EPYC), summing to 37 s.", "BoltzTraP2, band interpolation and Boltzmann transport (10 atoms, 3 bands, 628 irreducible k-points): 7 s on 4 vCPUs (Intel Xeon).", "Together these used 12 vCPU-minutes."]}}